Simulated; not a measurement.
{"formula": "KAlTe2", "space_group": "I4/mcm", "property": "band gap under pressure", "method": {"name": "r²SCAN+rVV10, from cells of slightly less and more volume with the shape and atoms relaxed, at 0 K", "program": "dft", "known_error": "In our tests of r²SCAN on nine mostly stiff crystals without moments, the gap's dE/d ln V was on average 1.0 eV from the measured one and its dE/dP 7 meV per GPa, though a soft crystal's error per GPa can be many times that."}, "notes": ["The slopes leave out spin–orbit coupling, which can change them.", "The remaining notes are on the crystal's structure and ground state.", "The gap in r²SCAN+rVV10 is typically 20 to 30% too narrow, by our tests.", "With spin–orbit coupling a gap in r²SCAN+rVV10 is usually too narrow, so it needn't be nearer the real one than the gap without."], "caution": "Some of these results are doubtful; see the notes after them.", "values": {"gap_slope_with_pressure_meV_per_GPa": -30.5, "gap_slope_with_log_volume_eV": 0.71, "least_direct_gap_slope_with_log_volume_eV": 0.08, "hydrostatic_bulk_modulus_GPa": 23.3}, "structure": {"cell": {"a": 8.559, "c": 6.927}, "sites": [["K", "4a", 0, 0, 0.25], ["Al", "4b", 0, 0.5, 0.25], ["Te", "8h", 0.1654, 0.6654, 0]], "relaxed_in": "r²SCAN+rVV10", "starting_structure": "a calculated one from the Materials Project"}, "ground_state": {"method": "r²SCAN+rVV10", "program": "dft", "energy_above_hull_meV_per_atom": 0, "band_gap_eV": 2.1, "band_gap_with_spin_orbit_eV": 1.94, "magnetic_order": "none"}, "notes_on_the_results": {"notes": ["With 2% less and more volume (steps of 0.02 in ln V), and the shape and atoms relaxed, the pressure changes by +0.49 and −0.44 GPa, which is a bulk modulus of 23.3 GPa. Each 1% of volume changes a by 0.40% and c by 0.21%.", "The r²SCAN+rVV10 gap changes by −14 meV when squeezed and by +15 meV when stretched, so dE/d ln V is 0.71 eV and dE/dP is −30.5 meV per GPa.", "The least direct gap changes by −1 meV when squeezed and by +2 meV when stretched, so its dE/d ln V is 0.08 eV and its dE/dP is −3.3 meV per GPa.", "A slope of under 1 eV in the volume is within the method's error, so even its sign is unsure."]}, "run_times": {"this_property": ["r²SCAN+rVV10 relaxation in a fixed cell, 5 runs (8 atoms, 192 k-points): from 6 s (1 step) to 13 s (3 steps) on 16 vCPUs (AMD EPYC), summing to 46 s.", "r²SCAN+rVV10 single point with band energies, 3 runs (8 atoms, bands at 26 k-points): from 10 s (45 k-points) to 11 s (32 k-points) on 4 vCPUs (AMD EPYC), summing to 32 s.", "Together these used 14 vCPU-minutes."]}}